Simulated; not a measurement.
{"material": "amorphous Be₀.₉Mg₀.₁O₁ on 4H-SiC", "family": "amorphous insulators on GaN and silicon carbide", "design": {"channel": "4H-SiC", "host": "Be", "guest": "Mg", "share": 0.1, "nitrogen": 0}, "what": "one periodic stack of amorphous Be₀.₉Mg₀.₁O₁ and 4H-SiC(0001), with two interfaces", "formula": "Be63Mg7C120H24O82Si120", "method": "Quenched from the melt with the learned potential PET-MAD, and partly relaxed in r²SCAN with the channel's inner planes held. The barriers use this stack's line-up, HSE06 edges for the channel, and dielectric-dependent PBE0 edges for the vibrating glass. The channel is two mirrored halves, whose backs are capped with hydrogen and face each other across a gap.", "check_against_measurements": {"summary": "Barriers for holes were compared with 18 photoemission values from three groups, mostly of simple oxides on GaN. A change of insulator within one group's values was 0.63 eV off, against 1.03 eV for predicting no change, but among the metal oxides alone it was hardly better than predicting no change. Barriers for electrons failed the same check (1.6 eV off, no better than no change), and oxynitrides, the interface's own dipole and the other properties are unchecked.", "properties": {"barrier for holes": {"bar": "missed, with an error in a change of 0.63 eV, where 0.5 was allowed and predicting no change gives 1.03", "least_change_taken_as_resolved": "0.65 eV"}}, "failed": {"barrier for electrons": "an error in a change of 1.63 eV, against a bar of 0.50 and 1.60 for predicting no change"}}, "known_limit": "Against 12 measured cases on GaN and SiC, ten of this method's conduction edges were within about 0.8 eV, as often high as low. MgO's was about 3 eV too low, and that of an oxide of Al and Ti 1.5 eV too high. So a change in the barrier for electrons between insulators was no better than predicting none.", "caveats": ["By our own rule, a cell is partly crystallised if its cations' strongest Bragg peak is over half a perfect crystal's. Glassy ones have 0.15 to 0.4 of it, and some lie between.", "The hybrid's gaps of these glasses can miss those of real films by about 2 eV either way. Silica's is 9.9 eV against a measured 8.9 (Afanas'ev and Stesmans, 2000), and MgO's barriers on GaN are 2.3 eV for holes and 0.1 for electrons, against a measured 1.2 and 2.8 (Supardan and colleagues, 2019)."], "quench_ps": 13.8, "partly_crystallised": false, "strongest_bragg_peak_of_the_cations": 0.178, "barriers_ev": {"electrons": 1.725, "holes": 3.057}, "r2scan_gap_at_one_k_point_ev": 2.504, "largest_force_left_ev_angstrom": 0.077, "structure_from_learned_potential": {"lattice_angstrom": [[9.228, 5.328, 0.0], [-9.228, 5.328, 0.0], [0.0, 0.0, 45.072]], "sites_fractional": [["Si", 0.9914, 0.5023, 0.6091], ["Si", 0.1705, 0.8401, 0.61], ["Si", 0.0026, 0.0062, 0.6082], ["Si", 0.1688, 0.3364, 0.6066], ["Si", 0.3294, 0.6636, 0.6085], ["Si", 0.3289, 0.1703, 0.6092], ["Si", 0.5002, 0.505, 0.6057], ["Si", 0.6737, 0.8361, 0.6067], ["Si", 0.5009, 0.0062, 0.6083], ["Si", 0.6635, 0.3315, 0.6069], ["Si", 0.8244, 0.6606, 0.608], ["Si", 0.8363, 0.1645, 0.6092], ["C", 0.164, 0.6688, 0.5958], ["C", 0.3341, 0.0044, 0.5944], ["C", 0.1657, 0.169, 0.5929], ["C", 0.3323, 0.5021, 0.5926], ["C", 0.4997, 0.8351, 0.5963], ["C", 0.4981, 0.3344, 0.5944], ["C", 0.6665, 0.6684, 0.5921], ["C", 0.836, 0.0026, 0.5929], ["C", 0.6689, 0.1668, 0.5947], ["C", 0.8283, 0.4987, 0.593], ["C", 0.9984, 0.8329, 0.5969], ["C", 0.9992, 0.3368, 0.5955], ["Si", 0.166, 0.667, 0.5529], ["Si", 0.3332, 0.0008, 0.5525], ["Si", 0.1665, 0.1669, 0.5518], ["Si", 0.333, 0.5004, 0.5514], ["Si", 0.4997, 0.8336, 0.5528], ["Si", 0.4993, 0.3331, 0.5522], ["Si", 0.667, 0.667, 0.5513], ["Si", 0.8341, 0.0008, 0.5518], ["Si", 0.6672, 0.1664, 0.5523], ["Si", 0.8324, 0.4998, 0.5518], ["Si", 0.9998, 0.8332, 0.5531], ["Si", 0.9995, 0.3338, 0.5527], ["C", 0.1667, 0.5, 0.5383], ["C", 0.3333, 0.8333, 0.5383], ["C", 0.1667, 1.0, 0.5383], ["C", 0.3333, 0.3333, 0.5383], ["C", 0.5, 0.6667, 0.5383], ["C", 0.5, 0.1667, 0.5383], ["C", 0.6667, 0.5, 0.5383], ["C", 0.8333, 0.8333, 0.5383], ["C", 0.6667, 1.0, 0.5383], ["C", 0.8333, 0.3333, 0.5383], ["C", 0.0, 0.6667, 0.5383], ["C", 0.0, 0.1667, 0.5383], ["Si", 0.1667, 0.5, 0.4963], ["Si", 0.3333, 0.8333, 0.4963], ["Si", 0.1667, 1.0, 0.4963], ["Si", 0.3333, 0.3333, 0.4963], ["Si", 0.5, 0.6667, 0.4963], ["Si", 0.5, 0.1667, 0.4963], ["Si", 0.6667, 0.5, 0.4963], ["Si", 0.8333, 0.8333, 0.4963], ["Si", 0.6667, 1.0, 0.4963], ["Si", 0.8333, 0.3333, 0.4963], ["Si", 0.0, 0.6667, 0.4963], ["Si", 0.0, 0.1667, 0.4963], ["C", 0.1667, 0.6667, 0.4823], ["C", 0.3333, 0.0, 0.4823], ["C", 0.1667, 0.1667, 0.4823], ["C", 0.3333, 0.5, 0.4823], ["C", 0.5, 0.8333, 0.4823], ["C", 0.5, 0.3333, 0.4823], ["C", 0.6667, 0.6667, 0.4823], ["C", 0.8333, 0.0, 0.4823], ["C", 0.6667, 0.1667, 0.4823], ["C", 0.8333, 0.5, 0.4823], ["C", 0.0, 0.8333, 0.4823], ["C", 0.0, 0.3333, 0.4823], ["Si", 0.1667, 0.6667, 0.4404], ["Si", 0.3333, 0.0, 0.4404], ["Si", 0.1667, 0.1667, 0.4404], ["Si", 0.3333, 0.5, 0.4404], ["Si", 0.5, 0.8333, 0.4404], ["Si", 0.5, 0.3333, 0.4404], ["Si", 0.6667, 0.6667, 0.4404], ["Si", 0.8333, 0.0, 0.4404], ["Si", 0.6667, 0.1667, 0.4404], ["Si", 0.8333, 0.5, 0.4404], ["Si", 0.0, 0.8333, 0.4404], ["Si", 0.0, 0.3333, 0.4404], ["C", 1.0, 0.5, 0.4266], ["C", 0.1667, 0.8333, 0.4266], ["C", 0.0, 0.0, 0.4266], ["C", 0.1667, 0.3333, 0.4266], ["C", 0.3333, 0.6667, 0.4266], ["C", 0.3333, 0.1667, 0.4266], ["C", 0.5, 0.5, 0.4266], ["C", 0.6667, 0.8333, 0.4266], ["C", 0.5, 1.0, 0.4266], ["C", 0.6667, 0.3333, 0.4266], ["C", 0.8333, 0.6667, 0.4266], ["C", 0.8333, 0.1667, 0.4266], ["Si", 1.0, 0.5, 0.3846], ["Si", 0.1667, 0.8333, 0.3846], ["Si", 0.0, 0.0, 0.3846], ["Si", 0.1667, 0.3333, 0.3846], ["Si", 0.3333, 0.6667, 0.3846], ["Si", 0.3333, 0.1667, 0.3846], ["Si", 0.5, 0.5, 0.3846], ["Si", 0.6667, 0.8333, 0.3846], ["Si", 0.5, 1.0, 0.3846], ["Si", 0.6667, 0.3333, 0.3846], ["Si", 0.8333, 0.6667, 0.3846], ["Si", 0.8333, 0.1667, 0.3846], ["C", 0.1667, 0.6667, 0.3706], ["C", 0.3333, 0.0, 0.3706], ["C", 0.1667, 0.1667, 0.3706], ["C", 0.3333, 0.5, 0.3706], ["C", 0.5, 0.8333, 0.3706], ["C", 0.5, 0.3333, 0.3706], ["C", 0.6667, 0.6667, 0.3706], ["C", 0.8333, 0.0, 0.3706], ["C", 0.6667, 0.1667, 0.3706], ["C", 0.8333, 0.5, 0.3706], ["C", 0.0, 0.8333, 0.3706], ["C", 0.0, 0.3333, 0.3706], ["H", 0.1667, 0.6667, 0.3468], ["H", 0.3333, 0.0, 0.3468], ["H", 0.1667, 0.1667, 0.3468], ["H", 0.3333, 0.5, 0.3468], ["H", 0.5, 0.8333, 0.3468], ["H", 0.5, 0.3333, 0.3468], ["H", 0.6667, 0.6667, 0.3468], ["H", 0.8333, 0.0, 0.3468], ["H", 0.6667, 0.1667, 0.3468], ["H", 0.8333, 0.5, 0.3468], ["H", 0.0, 0.8333, 0.3468], ["H", 0.0, 0.3333, 0.3468], ["Si", 0.0013, 0.5027, 0.0012], ["Si", 0.1668, 0.8384, 0.9986], ["Si", 0.9974, 0.0093, 0.9978], ["Si", 0.1698, 0.3388, 0.9977], ["Si", 0.3396, 0.6714, 0.0007], ["Si", 0.3394, 0.1762, 0.9968], ["Si", 0.5102, 0.5062, 0.0004], ["Si", 0.6708, 0.8438, 0.0006], ["Si", 0.5023, 0.9999, 0.9974], ["Si", 0.6701, 0.3369, 0.0012], ["Si", 0.8393, 0.6749, 0.0021], ["Si", 0.8349, 0.1738, 0.0014], ["C", 0.1697, 0.6709, 0.0131], ["C", 0.3364, 0.0058, 0.0111], ["C", 0.1697, 0.1703, 0.0117], ["C", 0.3388, 0.5029, 0.013], ["C", 0.5031, 0.8376, 0.0148], ["C", 0.5031, 0.3369, 0.0141], ["C", 0.6715, 0.6755, 0.014], ["C", 0.8351, 0.0069, 0.0146], ["C", 0.6659, 0.1687, 0.014], ["C", 0.8353, 0.5051, 0.0149], ["C", 0.003, 0.843, 0.0137], ["C", 0.0036, 0.3377, 0.0144], ["Si", 0.1673, 0.6675, 0.0555], ["Si", 0.334, 0.0014, 0.0545], ["Si", 0.1673, 0.1668, 0.0546], ["Si", 0.334, 0.5, 0.0553], ["Si", 0.5007, 0.8344, 0.056], ["Si", 0.4998, 0.3332, 0.0558], ["Si", 0.6671, 0.6683, 0.0561], ["Si", 0.8338, 0.0011, 0.0561], ["Si", 0.6659, 0.1663, 0.0558], ["Si", 0.8336, 0.5006, 0.0564], ["Si", 0.001, 0.8359, 0.0556], ["Si", 0.0009, 0.3339, 0.0559], ["C", 0.1667, 0.5, 0.0697], ["C", 0.3333, 0.8333, 0.0697], ["C", 0.1667, 1.0, 0.0697], ["C", 0.3333, 0.3333, 0.0697], ["C", 0.5, 0.6667, 0.0697], ["C", 0.5, 0.1667, 0.0697], ["C", 0.6667, 0.5, 0.0697], ["C", 0.8333, 0.8333, 0.0697], ["C", 0.6667, 1.0, 0.0697], ["C", 0.8333, 0.3333, 0.0697], ["C", 0.0, 0.6667, 0.0697], ["C", 0.0, 0.1667, 0.0697], ["Si", 0.1667, 0.5, 0.1117], ["Si", 0.3333, 0.8333, 0.1117], ["Si", 0.1667, 1.0, 0.1117], ["Si", 0.3333, 0.3333, 0.1117], ["Si", 0.5, 0.6667, 0.1117], ["Si", 0.5, 0.1667, 0.1117], ["Si", 0.6667, 0.5, 0.1117], ["Si", 0.8333, 0.8333, 0.1117], ["Si", 0.6667, 1.0, 0.1117], ["Si", 0.8333, 0.3333, 0.1117], ["Si", 0.0, 0.6667, 0.1117], ["Si", 0.0, 0.1667, 0.1117], ["C", 0.1667, 0.6667, 0.1257], ["C", 0.3333, 0.0, 0.1257], ["C", 0.1667, 0.1667, 0.1257], ["C", 0.3333, 0.5, 0.1257], ["C", 0.5, 0.8333, 0.1257], ["C", 0.5, 0.3333, 0.1257], ["C", 0.6667, 0.6667, 0.1257], ["C", 0.8333, 0.0, 0.1257], ["C", 0.6667, 0.1667, 0.1257], ["C", 0.8333, 0.5, 0.1257], ["C", 0.0, 0.8333, 0.1257], ["C", 0.0, 0.3333, 0.1257], ["Si", 0.1667, 0.6667, 0.1676], ["Si", 0.3333, 0.0, 0.1676], ["Si", 0.1667, 0.1667, 0.1676], ["Si", 0.3333, 0.5, 0.1676], ["Si", 0.5, 0.8333, 0.1676], ["Si", 0.5, 0.3333, 0.1676], ["Si", 0.6667, 0.6667, 0.1676], ["Si", 0.8333, 0.0, 0.1676], ["Si", 0.6667, 0.1667, 0.1676], ["Si", 0.8333, 0.5, 0.1676], ["Si", 0.0, 0.8333, 0.1676], ["Si", 0.0, 0.3333, 0.1676], ["C", 1.0, 0.5, 0.1814], ["C", 0.1667, 0.8333, 0.1814], ["C", 0.0, 0.0, 0.1814], ["C", 0.1667, 0.3333, 0.1814], ["C", 0.3333, 0.6667, 0.1814], ["C", 0.3333, 0.1667, 0.1814], ["C", 0.5, 0.5, 0.1814], ["C", 0.6667, 0.8333, 0.1814], ["C", 0.5, 1.0, 0.1814], ["C", 0.6667, 0.3333, 0.1814], ["C", 0.8333, 0.6667, 0.1814], ["C", 0.8333, 0.1667, 0.1814], ["Si", 1.0, 0.5, 0.2235], ["Si", 0.1667, 0.8333, 0.2235], ["Si", 0.0, 0.0, 0.2235], ["Si", 0.1667, 0.3333, 0.2235], ["Si", 0.3333, 0.6667, 0.2235], ["Si", 0.3333, 0.1667, 0.2235], ["Si", 0.5, 0.5, 0.2235], ["Si", 0.6667, 0.8333, 0.2235], ["Si", 0.5, 1.0, 0.2235], ["Si", 0.6667, 0.3333, 0.2235], ["Si", 0.8333, 0.6667, 0.2235], ["Si", 0.8333, 0.1667, 0.2235], ["C", 0.1667, 0.6667, 0.2374], ["C", 0.3333, 0.0, 0.2374], ["C", 0.1667, 0.1667, 0.2374], ["C", 0.3333, 0.5, 0.2374], ["C", 0.5, 0.8333, 0.2374], ["C", 0.5, 0.3333, 0.2374], ["C", 0.6667, 0.6667, 0.2374], ["C", 0.8333, 0.0, 0.2374], ["C", 0.6667, 0.1667, 0.2374], ["C", 0.8333, 0.5, 0.2374], ["C", 0.0, 0.8333, 0.2374], ["C", 0.0, 0.3333, 0.2374], ["H", 0.1667, 0.6667, 0.2612], ["H", 0.3333, 0.0, 0.2612], ["H", 0.1667, 0.1667, 0.2612], ["H", 0.3333, 0.5, 0.2612], ["H", 0.5, 0.8333, 0.2612], ["H", 0.5, 0.3333, 0.2612], ["H", 0.6667, 0.6667, 0.2612], ["H", 0.8333, 0.0, 0.2612], ["H", 0.6667, 0.1667, 0.2612], ["H", 0.8333, 0.5, 0.2612], ["H", 0.0, 0.8333, 0.2612], ["H", 0.0, 0.3333, 0.2612], ["Mg", 0.445, 0.8128, 0.8785], ["Be", 0.1576, 0.853, 0.6851], ["O", 0.7027, 0.6499, 0.9159], ["O", 0.1926, 0.6395, 0.8202], ["Be", 0.8127, 0.9888, 0.8825], ["Be", 0.1492, 0.4866, 0.8879], ["Be", 0.6678, 0.49, 0.8511], ["O", 0.4864, 0.2823, 0.7436], ["O", 0.7766, 0.3285, 0.744], ["Be", 0.8565, 0.2408, 0.7404], ["O", 0.0254, 0.7093, 0.6894], ["O", 0.8434, 0.0767, 0.9141], ["O", 0.9755, 0.2529, 0.7624], ["Be", 0.9293, 0.7186, 0.8428], ["O", 0.4966, 0.0226, 0.6458], ["O", 0.8548, 0.2286, 0.7039], ["Be", 0.9716, 0.8728, 0.7541], ["O", 0.8789, 0.3643, 0.9196], ["Be", 0.1984, 0.2749, 0.878], ["O", 0.4099, 0.9822, 0.7362], ["Be", 0.4404, 0.017, 0.8164], ["O", 0.7514, 0.4893, 0.8821], ["Mg", 0.0704, 0.1938, 0.9336], ["Be", 0.854, 0.6489, 0.8979], ["O", 0.1408, 0.8236, 0.9632], ["Be", 0.0488, 0.6046, 0.8064], ["O", 0.8286, 0.7784, 0.7783], ["Be", 0.1903, 0.6391, 0.8552], ["Be", 0.7529, 0.316, 0.7086], ["Be", 0.9379, 0.2455, 0.8573], ["Be", 0.4196, 0.2995, 0.8327], ["O", 0.7103, 0.8352, 0.642], ["Be", 0.8366, 0.4455, 0.7675], ["O", 0.4793, 0.9867, 0.8488], ["O", 0.4001, 0.5603, 0.8185], ["Be", 0.9974, 0.7277, 0.949], ["Be", 0.4978, 0.6444, 0.7029], ["O", 0.4837, 0.75, 0.918], ["O", 0.9844, 0.6517, 0.9191], ["O", 0.3085, 0.1735, 0.6446], ["Mg", 0.5506, 0.3028, 0.7854], ["O", 0.1894, 0.3438, 0.6433], ["O", 0.6767, 0.3371, 0.9642], ["O", 0.7476, 0.5208, 0.7758], ["O", 0.5002, 0.7828, 0.7786], ["Be", 0.6181, 0.7338, 0.906], ["O", 0.5075, 0.3553, 0.9168], ["O", 0.847, 0.7365, 0.7266], ["O", 0.2028, 0.8608, 0.6462], ["Be", 0.5152, 0.7113, 0.8064], ["O", 0.966, 0.4753, 0.7869], ["Be", 0.2592, 0.6241, 0.6801], ["O", 0.1617, 0.3797, 0.8016], ["Be", 0.8159, 0.0249, 0.9503], ["O", 0.662, 0.3236, 0.6438], ["O", 0.3119, 0.3376, 0.851], ["O", 0.3054, 0.5904, 0.8685], ["Be", 0.8392, 0.2185, 0.9041], ["O", 0.0114, 0.0324, 0.6445], ["Be", 0.0233, 0.5198, 0.9316], ["Be", 0.3494, 0.2452, 0.9248], ["O", 0.8898, 0.2506, 0.8217], ["O", 0.9667, 0.0231, 0.9619], ["Be", 0.2403, 0.9493, 0.738], ["Be", 0.8602, 0.4198, 0.885], ["Be", 0.0731, 0.7053, 0.8867], ["O", 0.558, 0.5554, 0.8668], ["O", 0.1842, 0.9816, 0.7079], ["Be", 0.8957, 0.0783, 0.7617], ["O", 0.2962, 0.368, 0.7381], ["Be", 0.1449, 0.8657, 0.7972], ["Be", 0.1055, 0.0748, 0.7137], ["O", 0.9508, 0.4997, 0.6444], ["O", 0.6425, 0.6787, 0.6894], ["Be", 0.8271, 0.6527, 0.799], ["Be", 0.5141, 0.8378, 0.9516], ["Be", 0.3522, 0.8947, 0.6592], ["O", 0.6766, 0.8639, 0.9631], ["Be", 0.8837, 0.6401, 0.7053], ["Mg", 0.5701, 0.9877, 0.7656], ["O", 0.1748, 0.5483, 0.9203], ["O", 0.0052, 0.7254, 0.8115], ["Be", 0.7274, 0.6407, 0.755], ["Be", 0.6967, 0.6253, 0.9496], ["Be", 0.8446, 0.99, 0.6577], ["Be", 0.7986, 0.065, 0.7103], ["O", 0.8667, 0.02, 0.7946], ["O", 0.8009, 0.2539, 0.8728], ["Be", 0.8242, 0.3317, 0.953], ["Be", 0.6725, 0.7185, 0.8515], ["O", 0.1689, 0.3424, 0.9625], ["Be", 0.7891, 0.4789, 0.6573], ["Be", 0.777, 0.86, 0.799], ["Be", 0.1729, 0.1783, 0.658], ["Be", 0.6066, 0.4884, 0.8977], ["O", 0.3131, 0.8071, 0.6882], ["Mg", 0.1622, 0.2522, 0.7677], ["O", 0.7694, 0.6366, 0.8329], ["O", 0.5001, 0.532, 0.6416], ["O", 0.4792, 0.7595, 0.722], ["Be", 0.6565, 0.6647, 0.6557], ["Be", 0.8762, 0.0992, 0.8226], ["Be", 0.3467, 0.5005, 0.6545], ["O", 0.3687, 0.6879, 0.965], ["Be", 0.2471, 0.5397, 0.8111], ["O", 0.3503, 0.5195, 0.6892], ["Be", 0.2567, 0.3679, 0.7065], ["O", 0.75, 0.0443, 0.7433], ["Be", 0.4537, 0.4099, 0.7433], ["O", 0.8317, 0.9614, 0.6926], ["O", 0.9676, 0.7608, 0.8742], ["Be", 0.0012, 0.5568, 0.6798], ["O", 0.6573, 0.7899, 0.8225], ["O", 0.2734, 0.95, 0.8184], ["O", 0.845, 0.6819, 0.965], ["O", 0.5625, 0.1196, 0.7964], ["O", 0.2174, 0.2071, 0.9063], ["O", 0.1071, 0.5061, 0.6878], ["O", 0.0333, 0.5413, 0.8724], ["O", 0.018, 0.0409, 0.7447], ["O", 0.321, 0.6393, 0.6446], ["Be", 0.4938, 0.1663, 0.7249], ["Be", 0.3081, 0.9129, 0.85], ["Be", 0.4072, 0.8531, 0.7164], ["O", 0.2381, 0.7939, 0.8729], ["O", 0.828, 0.1783, 0.9646], ["O", 0.8461, 0.1447, 0.6452], ["O", 0.5531, 0.5091, 0.9646], ["Be", 0.3978, 0.5199, 0.8553], ["O", 0.7809, 0.6214, 0.6437], ["Be", 0.9904, 0.3388, 0.7933], ["O", 0.361, 0.2894, 0.8003], ["O", 0.8925, 0.0731, 0.8552], ["Be", 0.5393, 0.3503, 0.9508], ["Mg", 0.6759, 0.2027, 0.837], ["O", 0.372, 0.2137, 0.9604], ["Be", 0.7765, 0.8035, 0.7039], ["O", 0.9722, 0.484, 0.9655], ["O", 0.1458, 0.2125, 0.692], ["Be", 0.324, 0.6344, 0.9331], ["Mg", 0.0074, 0.3029, 0.6738], ["O", 0.8179, 0.4766, 0.6923], ["O", 0.5882, 0.1973, 0.6969], ["Be", 0.5063, 0.7018, 0.7515], ["Be", 0.2964, 0.3768, 0.8153], ["O", 0.5067, 0.9748, 0.962], ["O", 0.6855, 0.8308, 0.8787], ["O", 0.0798, 0.3207, 0.8788], ["O", 0.5586, 0.5853, 0.748], ["O", 0.5794, 0.335, 0.8347], ["Be", 0.5754, 0.1814, 0.6637], ["O", 0.1281, 0.8842, 0.7637]]}, "structure_after_r2scan": {"lattice_angstrom": [[9.228, 5.328, 0.0], [-9.228, 5.328, 0.0], [0.0, 0.0, 45.072]], "sites_fractional": [["Si", 0.991, 0.4983, 0.6089], ["Si", 0.1698, 0.8364, 0.61], ["Si", 0.0016, 0.0018, 0.608], ["Si", 0.1677, 0.3319, 0.6065], ["Si", 0.3281, 0.6581, 0.6084], ["Si", 0.3284, 0.1664, 0.6091], ["Si", 0.4996, 0.5009, 0.6056], ["Si", 0.6722, 0.8317, 0.6069], ["Si", 0.4995, 0.0018, 0.6082], ["Si", 0.6625, 0.3275, 0.607], ["Si", 0.8239, 0.6567, 0.6082], ["Si", 0.835, 0.1601, 0.6093], ["C", 0.1635, 0.6657, 0.5959], ["C", 0.333, 0.0008, 0.5945], ["C", 0.165, 0.1652, 0.5929], ["C", 0.3316, 0.4977, 0.5924], ["C", 0.4987, 0.8311, 0.5964], ["C", 0.4976, 0.3309, 0.5944], ["C", 0.666, 0.6649, 0.5922], ["C", 0.8348, 0.9987, 0.593], ["C", 0.6679, 0.1632, 0.5947], ["C", 0.8279, 0.4953, 0.5931], ["C", 0.9978, 0.8293, 0.597], ["C", 0.9986, 0.3332, 0.5957], ["Si", 0.1659, 0.6665, 0.5529], ["Si", 0.333, 0.0002, 0.5525], ["Si", 0.1664, 0.1663, 0.5518], ["Si", 0.3328, 0.4995, 0.5514], ["Si", 0.4996, 0.8329, 0.5529], ["Si", 0.4992, 0.3326, 0.5522], ["Si", 0.667, 0.6664, 0.5514], ["Si", 0.8339, 0.0001, 0.5518], ["Si", 0.6671, 0.1658, 0.5524], ["Si", 0.8322, 0.4992, 0.5518], ["Si", 0.9996, 0.8324, 0.5531], ["Si", 0.9994, 0.3332, 0.5528], ["C", 0.1667, 0.5, 0.5383], ["C", 0.3333, 0.8333, 0.5383], ["C", 0.1667, 1.0, 0.5383], ["C", 0.3333, 0.3333, 0.5383], ["C", 0.5, 0.6667, 0.5383], ["C", 0.5, 0.1667, 0.5383], ["C", 0.6667, 0.5, 0.5383], ["C", 0.8333, 0.8333, 0.5383], ["C", 0.6667, 1.0, 0.5383], ["C", 0.8333, 0.3333, 0.5383], ["C", 0.0, 0.6667, 0.5383], ["C", 0.0, 0.1667, 0.5383], ["Si", 0.1667, 0.5, 0.4963], ["Si", 0.3333, 0.8333, 0.4963], ["Si", 0.1667, 1.0, 0.4963], ["Si", 0.3333, 0.3333, 0.4963], ["Si", 0.5, 0.6667, 0.4963], ["Si", 0.5, 0.1667, 0.4963], ["Si", 0.6667, 0.5, 0.4963], ["Si", 0.8333, 0.8333, 0.4963], ["Si", 0.6667, 1.0, 0.4963], ["Si", 0.8333, 0.3333, 0.4963], ["Si", 0.0, 0.6667, 0.4963], ["Si", 0.0, 0.1667, 0.4963], ["C", 0.1667, 0.6667, 0.4823], ["C", 0.3333, 0.0, 0.4823], ["C", 0.1667, 0.1667, 0.4823], ["C", 0.3333, 0.5, 0.4823], ["C", 0.5, 0.8333, 0.4823], ["C", 0.5, 0.3333, 0.4823], ["C", 0.6667, 0.6667, 0.4823], ["C", 0.8333, 0.0, 0.4823], ["C", 0.6667, 0.1667, 0.4823], ["C", 0.8333, 0.5, 0.4823], ["C", 0.0, 0.8333, 0.4823], ["C", 0.0, 0.3333, 0.4823], ["Si", 0.1667, 0.6667, 0.4404], ["Si", 0.3333, 0.0, 0.4404], ["Si", 0.1667, 0.1667, 0.4404], ["Si", 0.3333, 0.5, 0.4404], ["Si", 0.5, 0.8333, 0.4404], ["Si", 0.5, 0.3333, 0.4404], ["Si", 0.6667, 0.6667, 0.4404], ["Si", 0.8333, 0.0, 0.4404], ["Si", 0.6667, 0.1667, 0.4404], ["Si", 0.8333, 0.5, 0.4404], ["Si", 0.0, 0.8333, 0.4404], ["Si", 0.0, 0.3333, 0.4404], ["C", 1.0, 0.5, 0.4266], ["C", 0.1667, 0.8333, 0.4266], ["C", 0.0, 0.0, 0.4266], ["C", 0.1667, 0.3333, 0.4266], ["C", 0.3333, 0.6667, 0.4266], ["C", 0.3333, 0.1667, 0.4266], ["C", 0.5, 0.5, 0.4266], ["C", 0.6667, 0.8333, 0.4266], ["C", 0.5, 1.0, 0.4266], ["C", 0.6667, 0.3333, 0.4266], ["C", 0.8333, 0.6667, 0.4266], ["C", 0.8333, 0.1667, 0.4266], ["Si", 1.0, 0.5, 0.3846], ["Si", 0.1667, 0.8333, 0.3846], ["Si", 0.0, 0.0, 0.3846], ["Si", 0.1667, 0.3333, 0.3846], ["Si", 0.3333, 0.6667, 0.3846], ["Si", 0.3333, 0.1667, 0.3846], ["Si", 0.5, 0.5, 0.3846], ["Si", 0.6667, 0.8333, 0.3846], ["Si", 0.5, 1.0, 0.3846], ["Si", 0.6667, 0.3333, 0.3846], ["Si", 0.8333, 0.6667, 0.3846], ["Si", 0.8333, 0.1667, 0.3846], ["C", 0.1667, 0.6667, 0.3706], ["C", 0.3333, 0.0, 0.3706], ["C", 0.1667, 0.1667, 0.3706], ["C", 0.3333, 0.5, 0.3706], ["C", 0.5, 0.8333, 0.3706], ["C", 0.5, 0.3333, 0.3706], ["C", 0.6667, 0.6667, 0.3706], ["C", 0.8333, 0.0, 0.3706], ["C", 0.6667, 0.1667, 0.3706], ["C", 0.8333, 0.5, 0.3706], ["C", 0.0, 0.8333, 0.3706], ["C", 0.0, 0.3333, 0.3706], ["H", 0.1667, 0.6667, 0.3468], ["H", 0.3333, 0.0, 0.3468], ["H", 0.1667, 0.1667, 0.3468], ["H", 0.3333, 0.5, 0.3468], ["H", 0.5, 0.8333, 0.3468], ["H", 0.5, 0.3333, 0.3468], ["H", 0.6667, 0.6667, 0.3468], ["H", 0.8333, 0.0, 0.3468], ["H", 0.6667, 0.1667, 0.3468], ["H", 0.8333, 0.5, 0.3468], ["H", 0.0, 0.8333, 0.3468], ["H", 0.0, 0.3333, 0.3468], ["Si", 0.9994, 0.4991, 0.0012], ["Si", 0.1647, 0.8342, 0.9986], ["Si", 0.9958, 0.0054, 0.9984], ["Si", 0.1686, 0.3356, 0.9981], ["Si", 0.3367, 0.668, 0.0014], ["Si", 0.3373, 0.1722, 0.9974], ["Si", 0.5081, 0.5026, 0.0007], ["Si", 0.6685, 0.8395, 0.001], ["Si", 0.5002, 0.9969, 0.9978], ["Si", 0.6686, 0.3339, 0.0015], ["Si", 0.8381, 0.6714, 0.002], ["Si", 0.8334, 0.1704, 0.0017], ["C", 0.1676, 0.6676, 0.0133], ["C", 0.3344, 0.0023, 0.0112], ["C", 0.1682, 0.1675, 0.012], ["C", 0.3374, 0.5003, 0.0132], ["C", 0.5013, 0.8346, 0.015], ["C", 0.5016, 0.334, 0.0142], ["C", 0.6703, 0.6723, 0.014], ["C", 0.8332, 0.0036, 0.0147], ["C", 0.6648, 0.1661, 0.0141], ["C", 0.8342, 0.5024, 0.0149], ["C", 0.0017, 0.8399, 0.0136], ["C", 0.0024, 0.335, 0.0144], ["Si", 0.1667, 0.6668, 0.0556], ["Si", 0.3335, 0.0006, 0.0545], ["Si", 0.1669, 0.1662, 0.0547], ["Si", 0.3339, 0.4994, 0.0554], ["Si", 0.5005, 0.834, 0.0561], ["Si", 0.4997, 0.3327, 0.0559], ["Si", 0.667, 0.6679, 0.0561], ["Si", 0.8333, 0.0005, 0.0562], ["Si", 0.6656, 0.1659, 0.0559], ["Si", 0.8333, 0.5001, 0.0564], ["Si", 0.0007, 0.8354, 0.0556], ["Si", 0.0007, 0.3335, 0.0559], ["C", 0.1667, 0.5, 0.0697], ["C", 0.3333, 0.8333, 0.0697], ["C", 0.1667, 1.0, 0.0697], ["C", 0.3333, 0.3333, 0.0697], ["C", 0.5, 0.6667, 0.0697], ["C", 0.5, 0.1667, 0.0697], ["C", 0.6667, 0.5, 0.0697], ["C", 0.8333, 0.8333, 0.0697], ["C", 0.6667, 1.0, 0.0697], ["C", 0.8333, 0.3333, 0.0697], ["C", 0.0, 0.6667, 0.0697], ["C", 0.0, 0.1667, 0.0697], ["Si", 0.1667, 0.5, 0.1117], ["Si", 0.3333, 0.8333, 0.1117], ["Si", 0.1667, 1.0, 0.1117], ["Si", 0.3333, 0.3333, 0.1117], ["Si", 0.5, 0.6667, 0.1117], ["Si", 0.5, 0.1667, 0.1117], ["Si", 0.6667, 0.5, 0.1117], ["Si", 0.8333, 0.8333, 0.1117], ["Si", 0.6667, 1.0, 0.1117], ["Si", 0.8333, 0.3333, 0.1117], ["Si", 0.0, 0.6667, 0.1117], ["Si", 0.0, 0.1667, 0.1117], ["C", 0.1667, 0.6667, 0.1257], ["C", 0.3333, 0.0, 0.1257], ["C", 0.1667, 0.1667, 0.1257], ["C", 0.3333, 0.5, 0.1257], ["C", 0.5, 0.8333, 0.1257], ["C", 0.5, 0.3333, 0.1257], ["C", 0.6667, 0.6667, 0.1257], ["C", 0.8333, 0.0, 0.1257], ["C", 0.6667, 0.1667, 0.1257], ["C", 0.8333, 0.5, 0.1257], ["C", 0.0, 0.8333, 0.1257], ["C", 0.0, 0.3333, 0.1257], ["Si", 0.1667, 0.6667, 0.1676], ["Si", 0.3333, 0.0, 0.1676], ["Si", 0.1667, 0.1667, 0.1676], ["Si", 0.3333, 0.5, 0.1676], ["Si", 0.5, 0.8333, 0.1676], ["Si", 0.5, 0.3333, 0.1676], ["Si", 0.6667, 0.6667, 0.1676], ["Si", 0.8333, 0.0, 0.1676], ["Si", 0.6667, 0.1667, 0.1676], ["Si", 0.8333, 0.5, 0.1676], ["Si", 0.0, 0.8333, 0.1676], ["Si", 0.0, 0.3333, 0.1676], ["C", 1.0, 0.5, 0.1814], ["C", 0.1667, 0.8333, 0.1814], ["C", 0.0, 0.0, 0.1814], ["C", 0.1667, 0.3333, 0.1814], ["C", 0.3333, 0.6667, 0.1814], ["C", 0.3333, 0.1667, 0.1814], ["C", 0.5, 0.5, 0.1814], ["C", 0.6667, 0.8333, 0.1814], ["C", 0.5, 1.0, 0.1814], ["C", 0.6667, 0.3333, 0.1814], ["C", 0.8333, 0.6667, 0.1814], ["C", 0.8333, 0.1667, 0.1814], ["Si", 1.0, 0.5, 0.2235], ["Si", 0.1667, 0.8333, 0.2235], ["Si", 0.0, 0.0, 0.2235], ["Si", 0.1667, 0.3333, 0.2235], ["Si", 0.3333, 0.6667, 0.2235], ["Si", 0.3333, 0.1667, 0.2235], ["Si", 0.5, 0.5, 0.2235], ["Si", 0.6667, 0.8333, 0.2235], ["Si", 0.5, 1.0, 0.2235], ["Si", 0.6667, 0.3333, 0.2235], ["Si", 0.8333, 0.6667, 0.2235], ["Si", 0.8333, 0.1667, 0.2235], ["C", 0.1667, 0.6667, 0.2374], ["C", 0.3333, 0.0, 0.2374], ["C", 0.1667, 0.1667, 0.2374], ["C", 0.3333, 0.5, 0.2374], ["C", 0.5, 0.8333, 0.2374], ["C", 0.5, 0.3333, 0.2374], ["C", 0.6667, 0.6667, 0.2374], ["C", 0.8333, 0.0, 0.2374], ["C", 0.6667, 0.1667, 0.2374], ["C", 0.8333, 0.5, 0.2374], ["C", 0.0, 0.8333, 0.2374], ["C", 0.0, 0.3333, 0.2374], ["H", 0.1667, 0.6667, 0.2612], ["H", 0.3333, 0.0, 0.2612], ["H", 0.1667, 0.1667, 0.2612], ["H", 0.3333, 0.5, 0.2612], ["H", 0.5, 0.8333, 0.2612], ["H", 0.5, 0.3333, 0.2612], ["H", 0.6667, 0.6667, 0.2612], ["H", 0.8333, 0.0, 0.2612], ["H", 0.6667, 0.1667, 0.2612], ["H", 0.8333, 0.5, 0.2612], ["H", 0.0, 0.8333, 0.2612], ["H", 0.0, 0.3333, 0.2612], ["Mg", 0.436, 0.795, 0.8788], ["Be", 0.1362, 0.8499, 0.6811], ["O", 0.6972, 0.6406, 0.9159], ["O", 0.192, 0.6191, 0.8197], ["Be", 0.8056, 0.9764, 0.8835], ["Be", 0.1445, 0.4704, 0.8881], ["Be", 0.6656, 0.4628, 0.8504], ["O", 0.4802, 0.2619, 0.7432], ["O", 0.7691, 0.3, 0.7442], ["Be", 0.8538, 0.2181, 0.7406], ["O", 0.0241, 0.6991, 0.6886], ["O", 0.8362, 0.0639, 0.9146], ["O", 0.9724, 0.231, 0.763], ["Be", 0.9237, 0.6859, 0.8406], ["O", 0.4941, 0.0163, 0.6458], ["O", 0.8565, 0.2126, 0.7041], ["Be", 0.9704, 0.8529, 0.7531], ["O", 0.8742, 0.3526, 0.9196], ["Be", 0.1936, 0.2572, 0.8786], ["O", 0.4078, 0.9653, 0.7348], ["Be", 0.4399, 0.9949, 0.8154], ["O", 0.7453, 0.4718, 0.883], ["Mg", 0.0691, 0.1859, 0.9347], ["Be", 0.85, 0.6342, 0.8969], ["O", 0.1377, 0.8157, 0.9632], ["Be", 0.0506, 0.5861, 0.805], ["O", 0.8301, 0.7566, 0.7781], ["Be", 0.1858, 0.6193, 0.8545], ["Be", 0.7532, 0.2988, 0.7085], ["Be", 0.9334, 0.2276, 0.8578], ["Be", 0.4128, 0.2737, 0.8332], ["O", 0.7089, 0.8287, 0.6422], ["Be", 0.8358, 0.4228, 0.7662], ["O", 0.4752, 0.9607, 0.8478], ["O", 0.3999, 0.5408, 0.8189], ["Be", 0.9951, 0.7194, 0.9486], ["Be", 0.4952, 0.632, 0.7026], ["O", 0.4752, 0.7384, 0.919], ["O", 0.9818, 0.6427, 0.9185], ["O", 0.3082, 0.1673, 0.6447], ["Mg", 0.5456, 0.2787, 0.7848], ["O", 0.1883, 0.3352, 0.6433], ["O", 0.6737, 0.3317, 0.9642], ["O", 0.749, 0.4999, 0.7726], ["O", 0.5082, 0.765, 0.7801], ["Be", 0.6121, 0.7268, 0.9087], ["O", 0.5026, 0.3469, 0.9173], ["O", 0.8462, 0.7219, 0.7259], ["O", 0.201, 0.8562, 0.6468], ["Be", 0.522, 0.6888, 0.8072], ["O", 0.9647, 0.4544, 0.7863], ["Be", 0.259, 0.6158, 0.679], ["O", 0.1609, 0.361, 0.8017], ["Be", 0.8125, 0.0173, 0.9511], ["O", 0.6616, 0.3178, 0.644], ["O", 0.3084, 0.3179, 0.8515], ["O", 0.3021, 0.5726, 0.8687], ["Be", 0.8327, 0.205, 0.9048], ["O", 0.011, 0.0258, 0.6444], ["Be", 0.019, 0.5096, 0.9315], ["Be", 0.346, 0.2349, 0.9258], ["O", 0.8881, 0.2305, 0.822], ["O", 0.9637, 0.0171, 0.9624], ["Be", 0.2371, 0.9313, 0.7355], ["Be", 0.8544, 0.4036, 0.885], ["Be", 0.0667, 0.6891, 0.8854], ["O", 0.5583, 0.5423, 0.8664], ["O", 0.1792, 0.9702, 0.7061], ["Be", 0.8947, 0.0566, 0.7622], ["O", 0.2952, 0.3547, 0.7382], ["Be", 0.1451, 0.8466, 0.7953], ["Be", 0.1006, 0.0626, 0.713], ["O", 0.9505, 0.4938, 0.6444], ["O", 0.6405, 0.6679, 0.6893], ["Be", 0.8288, 0.6234, 0.7968], ["Be", 0.508, 0.8322, 0.9527], ["Be", 0.3518, 0.8873, 0.6599], ["O", 0.6719, 0.8583, 0.9633], ["Be", 0.8833, 0.6255, 0.7051], ["Mg", 0.5703, 0.9661, 0.765], ["O", 0.1703, 0.5362, 0.9204], ["O", 0.0098, 0.7079, 0.8096], ["Be", 0.7272, 0.6212, 0.7541], ["Be", 0.6948, 0.6171, 0.9497], ["Be", 0.8439, 0.9808, 0.6573], ["Be", 0.8009, 0.0491, 0.7101], ["O", 0.8672, 0.9977, 0.7954], ["O", 0.7961, 0.2369, 0.8731], ["Be", 0.82, 0.3238, 0.9532], ["Be", 0.6557, 0.708, 0.8555], ["O", 0.169, 0.3376, 0.9628], ["Be", 0.789, 0.4711, 0.6574], ["Be", 0.7823, 0.8365, 0.7997], ["Be", 0.1725, 0.1719, 0.6576], ["Be", 0.603, 0.4769, 0.8976], ["O", 0.3267, 0.7912, 0.6867], ["Mg", 0.1617, 0.2346, 0.7674], ["O", 0.7725, 0.5822, 0.8294], ["O", 0.4994, 0.5256, 0.6416], ["O", 0.4792, 0.7429, 0.7237], ["Be", 0.6546, 0.6567, 0.6555], ["Be", 0.8756, 0.0794, 0.8231], ["Be", 0.3446, 0.4901, 0.6543], ["O", 0.3629, 0.6835, 0.9656], ["Be", 0.2485, 0.5216, 0.8105], ["O", 0.3501, 0.5069, 0.6891], ["Be", 0.2567, 0.3571, 0.7064], ["O", 0.7506, 0.0233, 0.743], ["Be", 0.4521, 0.3927, 0.7431], ["O", 0.8356, 0.9483, 0.6922], ["O", 0.9571, 0.7389, 0.8719], ["Be", 0.0029, 0.5474, 0.6789], ["O", 0.6653, 0.762, 0.8238], ["O", 0.2737, 0.9307, 0.8166], ["O", 0.8435, 0.676, 0.9648], ["O", 0.5624, 0.0981, 0.7958], ["O", 0.2128, 0.1925, 0.9073], ["O", 0.1069, 0.4966, 0.6878], ["O", 0.0283, 0.5235, 0.8721], ["O", 0.0165, 0.0228, 0.7446], ["O", 0.3157, 0.6248, 0.6441], ["Be", 0.493, 0.1494, 0.7243], ["Be", 0.3035, 0.8905, 0.8481], ["Be", 0.4098, 0.8369, 0.7157], ["O", 0.2311, 0.7755, 0.8718], ["O", 0.8256, 0.1727, 0.9648], ["O", 0.845, 0.138, 0.6453], ["O", 0.5509, 0.5035, 0.9648], ["Be", 0.3943, 0.5003, 0.8553], ["O", 0.7809, 0.6154, 0.6441], ["Be", 0.9882, 0.3185, 0.7935], ["O", 0.3578, 0.2684, 0.8006], ["O", 0.8876, 0.0547, 0.8561], ["Be", 0.5353, 0.3439, 0.9514], ["Mg", 0.6716, 0.1802, 0.837], ["O", 0.3694, 0.2072, 0.961], ["Be", 0.7766, 0.7899, 0.7035], ["O", 0.9687, 0.4781, 0.9654], ["O", 0.144, 0.2027, 0.692], ["Be", 0.3177, 0.6235, 0.9343], ["Mg", 0.0075, 0.2933, 0.6736], ["O", 0.8181, 0.4631, 0.6927], ["O", 0.5891, 0.1843, 0.6965], ["Be", 0.508, 0.6828, 0.7524], ["Be", 0.2939, 0.3559, 0.8155], ["O", 0.5032, 0.9708, 0.9625], ["O", 0.6708, 0.8197, 0.8802], ["O", 0.0759, 0.3045, 0.879], ["O", 0.5585, 0.5661, 0.7487], ["O", 0.5689, 0.3035, 0.8363], ["Be", 0.5759, 0.1731, 0.6632], ["O", 0.1275, 0.8642, 0.7616]]}, "definitions": "The barrier for holes is the channel's valence edge less the insulator's, and that for electrons is the insulator's conduction edge less the channel's. By our own rule, the glass's valence edge passes over one filled level for every 20 anions, which in oxides usually puts it 0.2 to 0.7 eV under the highest, and with nitrogen can put it further. Its conduction edge passes over up to as many empty levels that are spread over fewer than ten atoms.", "run_times": ["r²SCAN and HSE06 on the channel's crystal (8 atoms): 8 s on 16 vCPUs (Intel Xeon).", "melt, quench and vibrations of the glass with PET-MAD, 6 runs (150 atoms): 2,165 to 2,335 s each on 4 vCPUs (Intel Xeon).", "r²SCAN relaxation of the glass in the DFT code, 6 runs (150 atoms): 106 to 310 s each on 16 vCPUs (AMD EPYC, Intel Xeon).", "levels of the glass in the DFT code, once with HSE06 and twice with dielectric-dependent PBE0, 6 runs (150 atoms): 158 to 509 s each on 16 vCPUs (AMD EPYC, Intel Xeon).", "melt and quench of the insulator on the channel with PET-MAD, 10 runs (320 atoms): 1,686 to 2,667 s each on 16 vCPUs (AMD EPYC).", "r²SCAN relaxation of the stack in the DFT code, 10 runs (416 atoms): 156 to 467 s each on 16 vCPUs (AMD EPYC, Intel Xeon)."]}